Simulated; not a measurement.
{"formula": "CsLuMnSe3", "space_group": "Cmcm", "property": "effective masses", "method": {"name": "r²SCAN+rVV10 without spin–orbit coupling or phonons, as the bare bands' conductivity masses, averaged over each edge's carriers at 300 K", "program": "The DFT code and BoltzTraP2 26.3.1", "known_error": "We have no test on magnets or on bands as narrow as its holes', whose masses depend strongly on the functional, and whose real carriers often hop as small polarons."}, "notes": ["A carrier's mass is the harmonic mean over directions.", "The distance to the next band is the least at one k-point, among the states within 0.1 eV of the edge.", "The masses are averaged over magnetic domains.", "The moments are held in their order, which a real crystal may have lost at 300 K. Another order, even of nearly the same energy, can halve or double a heavy mass.", "The remaining notes are on the crystal's structure and ground state.", "Without a U, the gap in r²SCAN+rVV10 of a compound with moments on an open d shell can be several times too narrow.", "r²SCAN+rVV10 can choose the wrong magnetic order, or give one to a crystal that really has none."], "values": {"electron_mass_mₑ": 2.3, "electron_masses_by_direction_mₑ": {"along c": 1.3, "along a": 2.0, "along b": 22}, "electron_density_of_states_mass_mₑ": 5.4, "effective_density_of_conduction_states_at_300_K_per_cm3": 3.2e+20, "distance_to_the_next_conduction_band_of_its_spin_eV": 0.0, "hole_mass_mₑ": 3.7, "hole_masses_by_direction_mₑ": {"along b": 2.0, "along c": 5.1, "along a": 8.1}, "hole_density_of_states_mass_mₑ": 6.2, "effective_density_of_valence_states_at_300_K_per_cm3": 3.9e+20, "distance_to_the_next_valence_band_of_its_spin_eV": 0.0}, "structure": {"cell": {"a": 4.098, "b": 15.82, "c": 10.822}, "sites": [["Cs", "4c", 0, 0.2596, 0.25], ["Lu", "4a", 0, 0, 0], ["Mn", "4c", 0, 0.5409, 0.25], ["Se", "4c", 0, 0.9468, 0.25], ["Se", "8f", 0, 0.3822, 0.551]], "relaxed_in": "r²SCAN+rVV10", "starting_structure": "a calculated one, made by putting other elements into a structure from the Materials Project or the Crystallography Open Database and relaxing it with the learned potential PET-OMat"}, "ground_state": {"method": "r²SCAN+rVV10", "program": "dft", "energy_above_hull_meV_per_atom": 0, "magnetic_order": "antiferromagnetic"}, "notes_on_the_results": {"notes": ["The magnetic cell is twice as large as the crystal's primitive cell. That folds the bands, so the next band can be the same one, brought from another wavevector."]}, "run_times": {"this_property": ["r²SCAN+rVV10 single point with band energies, 9 runs (24 atoms, 60 k-points, spin-polarised): from 38 s (bands at 2 k-points) to 6.0 min (bands at 180 k-points) on 16 vCPUs, summing to 27 min.", "BoltzTraP2, band interpolation and Boltzmann transport (24 atoms, 24 bands, 685 irreducible k-points): 15 s on 4 vCPUs (AMD EPYC).", "Together these used 7.3 vCPU-hours."]}}